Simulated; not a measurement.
{"formula": "YNbO4", "space_group": "C2/m", "property": "point defect", "of": {"defect": "O vacancy", "site": ["O", "4i", 0.1329, 0, 0.9693]}, "method": {"name": "r²SCAN supercell at one k-point, searched from several starting structures in PBEsol, relaxed in VASP, given its energies by single points in our DFT code, corrected for its size, and set against HSE06's band edges", "program": "VASP 6.6.1 for the supercells' structures, with our DFT code for their energies, our DFT code for the band edges and the permittivity, and pydefect 0.10.1 for the correction", "known_error": "Seven anion vacancies' levels were 0.6 eV from measured ones on average; formation energies were 0.5 eV off for Schottky and Frenkel pairs, nearly all in halides, and a like calculation of neutral oxygen vacancies was 0.8 eV off. All those tests but the oxygen vacancies' had VASP's energies for the supercells, and not our DFT code's. The cells weren't relaxed again in our DFT code, which would usually change the energies only slightly. A capture's relaxation and emission peak are more sensitive to that."}, "notes": ["The remaining notes are on the crystal's structure and ground state.", "In a wide-gap oxide of Ti, V, Nb, Ta, Mo or W, the gap in r²SCAN is typically 0 to 15% below the measured edge of absorption, by our tests."], "caution": "Some of these results are doubtful; see the notes after them.", "values": {"host_band_gap_eV": 4.87, "stable_charges": [2, 1, 0], "further_charges_may_be_stable": true, "transition_levels": [{"charges": "+2/+1", "above_valence_band_eV": 4.21, "below_conduction_band_eV": 0.65}, {"charges": "+1/0", "above_valence_band_eV": 4.22, "below_conduction_band_eV": 0.65}], "formation_energy_with_fermi_level_at_valence_band_top_eV": {"+2": -5.16, "+1": -0.95, "0": 3.27}, "formation_energy_with_fermi_level_in_mid_gap_eV": -0.29, "growth_for_these_energies": {"favours_the_defect": "most", "chemical_potentials_from_elements_at_0_K_eV": {"O": -3.2}, "in_equilibrium_with": ["solid Nb₂O₅ from the Materials Project", "solid Nb₁₂O₂₉ from the Materials Project"]}, "opposite_growth": {"chemical_potentials_from_elements_at_0_K_eV": {"O": -1.1}, "in_equilibrium_with": ["O₂ gas at 1000 K and 1 bar"], "adds_to_formation_energy_eV": 2.09}, "unpaired_electrons": {"+2": 0, "+1": 1, "0": 2}, "capture_of_a_carrier": {"charge_before": 1, "captures": "hole", "zero_phonon_line_eV": 4.21, "relaxation_energy_eV": 1.61, "mean_phonon_energy_meV": 50, "huang_rhys_factor": 32.6, "classical_barrier_to_nonradiative_capture_eV": 1.05, "emission_peak_if_radiative_eV": 2.6, "emission_width_at_300_K_eV": 0.77}}, "structure": {"cell": {"a": 13.476, "b": 3.975, "c": 7.14, "beta": 106.32}, "sites": [["Y", "4i", 0.1956, 0, 0.2866], ["Nb", "4i", 0.0974, 0, 0.7049], ["O", "4i", 0.0486, 0, 0.3682], ["O", "4i", 0.1329, 0, 0.9693], ["O", "4i", 0.2398, 0, 0.6391], ["O", "4i", 0.3778, 0, 0.3107]], "relaxed_in": "r²SCAN", "starting_structure": "a calculated one from the Open Quantum Materials Database"}, "ground_state": {"method": "r²SCAN", "program": "our DFT code", "energy_above_hull_meV_per_atom": 116, "magnetic_order": "none"}, "notes_on_the_results": {"notes": ["By its imaginary polar vibration the perfect crystal would distort at 0 K, and these numbers are for the undistorted form.", "Charges from +2 to 0 were calculated, in a supercell of 72 atoms whose images lie 10.2 Å apart. There, at one mean-value k-point, away from Γ, VASP relaxed nine defect structures with PBEsol, and then, with r²SCAN, the best at each charge that the defect held. A relaxation stops, often at its first step in the second functional, once it is predicted to gain under 4 meV more in the first or 8 meV in the second, and that gain is counted. One that runs out of steps may have up to 50 meV left. The size correction (after Kumagai and Oba) uses a static permittivity taken as 12 to over 200 by axis. In our DFT code's perturbation theory with r²SCAN a polar vibration is imaginary, at 29i cm⁻¹, so the crystal has no static permittivity of its own, and that vibration is taken as real and very soft. Of three sites it is on the one that is lowest at a charge of +2, by 0.07 and 1.12 eV in PBEsol. Its other charges were started only there, and on another site its levels may differ. Of the four sites that O has, only three were calculated.", "Aligned by the mean electrostatic potential, HSE06's valence-band top lies 0.69 eV below r²SCAN's, and its conduction-band bottom 0.37 eV above r²SCAN's, whose gap is 3.80 eV with the supercell's settings. Unless it is said below, a deep level stays put while those edges move, so its depth changes by that edge's shift.", "The formation energies and levels are from single points in our DFT code with r²SCAN, at the same k-point, on the structures that VASP relaxed: the perfect cell's and the defect's at charges of +2, +1 and 0. The elements' energies are our DFT code's too, as the chemical potentials are. The structures, the spins, the orbitals that decide which states count and the relaxation that follows a capture are VASP's. So are r²SCAN's own gap and band edges above.", "At a charge of +2, its nearest Nb (at first 1.81 Å away) moves about 0.45 Å outwards, and its nearest Y (at first 2.18 Å away) moves about 0.15 Å outwards. At a charge of +1, with one unpaired electron and 62% of the atoms' spin on one Nb, its nearest Nb (at first 1.81 Å away) moves about 0.1 Å outwards, and its nearest Y (at first 2.18 Å away) moves by under 0.05 Å on average. At a charge of 0, with two unpaired electrons and 66% of the atoms' spin on one Nb, its nearest Nb (at first 1.81 Å away) moves about 0.05 Å outwards, and its nearest Y (at first 2.18 Å away) moves by under 0.05 Å on average.", "These energies put the crystal 3 meV per atom above its competing phases of other formulas, which is within the functional's error, so it is taken as level with them, which narrows the chemical potentials' range or fixes them.", "At a charge of +1 the defect can capture a hole from the valence-band top, which frees 4.21 eV. The atoms then move, by 4.2 amu^½ Å in mass-weighted distance, and give 1.61 eV to phonons, so the emission peaks at 2.60 eV. Of that relaxation, 0.51 eV is the correction for the cell's size, mostly for the ions' polarisation beyond it. The motion and its forces are only those within the cell. By the forces that set off that motion, the phonons' mean energy is 50 meV, and so the Huang–Rhys factor is 33. That makes the band 0.67 eV wide at half its height in the cold, and 0.77 eV at 300 K. The two states' parabolas cross 1.0 eV up, which is the classical barrier to capture without light. Any error in HSE06's gap passes into these energies. Stiff modes rule the phonons' mean energy, so the Huang–Rhys factor is a lower bound. In our tests in GaN, this method's emission peaks were 0.15 to 0.9 eV too low.", "No run was made at a negative charge, since the search stops where PBEsol shows no level of the defect's own for more electrons, so such a state isn't ruled out.", "O₂ is taken as no richer than at 1000 K and 1 bar, and all else is at 0 K. With the Fermi level less than 2.58 eV above the valence-band top its energy is below zero, so it would form until it had pushed the Fermi level back.", "The charge +1 is stable by only 0.01 eV, which is within this method's error, so it may not be stable at all. Each charge's spin was chosen at a k-point that splits degenerate levels, and in PBEsol unless another came close there, so a higher one may be the true one. In such a compound of Nb, HSE06's gap may be too wide as well as too narrow, and the levels' depths err with it. The edges' error also passes into the formation energies of charged states, and of those with a shallow or localised carrier.", "The remaining notes are on the crystal's structure and ground state.", "The crystal lies 116 meV per atom above another structure of this formula, a measured one (COD 1530910) in space group C2/c."]}, "run_times": {"this_property": ["Our DFT code, r²SCAN single point (12 atoms, 60 k-points): 14 s on 4 vCPUs (Intel Xeon).", "Our DFT code, HSE06 single point with band energies (12 atoms, 36 k-points, bands at 2 k-points): 21 s on 16 vCPUs (AMD EPYC).", "Our DFT code, r²SCAN single point with band energies (12 atoms, 108 k-points, bands at 4 k-points): 11 s on 4 vCPUs (Intel Xeon).", "Our DFT code, r²SCAN DFPT Γ-point phonons, permittivity and Born charges with their ground state (12 atoms, 60 k-points, further k-points of its own for the field's response): 20 s on 16 vCPUs (AMD EPYC).", "pydefect, finite-size charge corrections, 10 runs: 3 to 5 s each on 4 vCPUs, summing to 38 s.", "Our DFT code, r²SCAN single point, 4 runs (1 k-point): from 15 s (72 atoms) to 43 s (71 atoms, spin-polarised, charged cell) on 4 vCPUs (Intel Xeon), summing to 1.9 min.", "Its runs, timed or not, include those on the perfect crystal, and any on an element, but not those behind its hull of competing phases."]}}